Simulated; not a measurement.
{"formula": "Cs2Li2SiS4", "space_group": "P-1", "property": "electric field gradients and quadrupole couplings", "method": {"name": "r²SCAN+rVV10", "program": "dft", "known_error": "In our tests on 74 crystals, 83 quadrupole couplings of various elements lay typically 10% from the measured ones, and within 25% four times in five, though small ones can be far off."}, "notes": ["The gradients are for atoms at rest. Vzz is the tensor's principal value of largest size. A coupling is the size of eQVzz/h, for the isotope's tabulated quadrupole moment Q (Stone, IAEA, INDC(NDS)-0833, 2021). A site's number counts its element's sites in the structure's order.", "The remaining notes are on the crystal's structure and ground state.", "The gap in r²SCAN+rVV10 is typically 20 to 30% too narrow, by our tests."], "caution": "Some of these results are doubtful; see the notes after them.", "structure": {"cell": {"a": 6.771, "b": 6.811, "c": 10.488, "alpha": 86.65, "beta": 75.28, "gamma": 86.66}, "sites": [["Cs", "2i", 0.0143, 0.35, 0.2298], ["Cs", "2i", 0.2707, 0.2046, 0.5535], ["Li", "2i", 0.2195, 0.0673, 0.9156], ["Li", "2i", 0.4252, 0.6909, 0.9549], ["Si", "2i", 0.3612, 0.8181, 0.2282], ["S", "2i", 0.1347, 0.8481, 0.1139], ["S", "2i", 0.2367, 0.6996, 0.4179], ["S", "2i", 0.3888, 0.3674, 0.8796], ["S", "2i", 0.4932, 0.0935, 0.2352]], "relaxed_in": "r²SCAN+rVV10", "starting_structure": "a guess, made by putting other elements into another crystal's structure, and relaxing or resizing it with learned potentials"}, "values": {"sites": {"Cs1": {"Vzz_1e21_V_per_m2": 3.98, "asymmetry": 0.75, "isotope": "133Cs", "quadrupole_coupling_size_MHz": 0.33, "highest_NQR_line_MHz": 0.066}, "Cs2": {"Vzz_1e21_V_per_m2": 6.22, "asymmetry": 1.0, "isotope": "133Cs", "quadrupole_coupling_size_MHz": 0.516, "highest_NQR_line_MHz": 0.099}, "Li1": {"Vzz_1e21_V_per_m2": -0.086, "asymmetry": 0.93, "Vzz_axis": "at 29° to its shortest bond (to S)", "isotope": "7Li", "quadrupole_coupling_size_MHz": 0.083, "highest_NQR_line_MHz": 0.047}, "Li2": {"Vzz_1e21_V_per_m2": 0.069, "asymmetry": 0.88, "Vzz_axis": "at 74° to its shortest bond (to S)", "isotope": "7Li", "quadrupole_coupling_size_MHz": 0.067, "highest_NQR_line_MHz": 0.038}, "Si": {"Vzz_1e21_V_per_m2": -1.86, "asymmetry": 0.49}, "S1": {"Vzz_1e21_V_per_m2": 10.8, "asymmetry": 0.2, "isotope": "33S", "quadrupole_coupling_size_MHz": 18.1, "highest_NQR_line_MHz": 9.11}, "S2": {"Vzz_1e21_V_per_m2": 11.5, "asymmetry": 0.14, "isotope": "33S", "quadrupole_coupling_size_MHz": 19.3, "highest_NQR_line_MHz": 9.66}, "S3": {"Vzz_1e21_V_per_m2": 10.6, "asymmetry": 0.05, "isotope": "33S", "quadrupole_coupling_size_MHz": 17.8, "highest_NQR_line_MHz": 8.92}, "S4": {"Vzz_1e21_V_per_m2": 11.0, "asymmetry": 0.15, "isotope": "33S", "quadrupole_coupling_size_MHz": 18.5, "highest_NQR_line_MHz": 9.28}}}, "ground_state": {"method": "r²SCAN+rVV10", "program": "dft", "energy_above_hull_meV_per_atom": 16, "magnetic_order": "none"}, "notes_on_the_results": {"notes": ["Where the asymmetry is near 1, Vzz's sign and axis say little.", "The remaining notes are on the crystal's structure and ground state.", "The crystal lies 16 meV per atom above another structure of this formula, one from our own calculations in space group C2/c."]}, "run_times": {"this_property": ["r²SCAN+rVV10 single point with electric field gradients (18 atoms, 90 k-points): 15 s on 16 vCPUs (Intel Xeon)."]}}